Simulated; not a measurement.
{"formula": "DyFeO3", "space_group": "Pnma", "property": "relaxed structure and ground state", "method": {"name": "PBEsol", "program": "our DFT code", "in_general": "The crystal is relaxed with density functional theory in our DFT code, a plane-wave PAW code, using PBEsol, a GGA functional, with spin. DFT starts from a learned potential's guess (PET-MAD or PET-OMat) where that lies near the starting structure, and from the starting structure too where the guess goes far. A few collinear magnetic orders are tried wherever a moment survives, and the relaxation keeps the starting symmetry unless such an order lowers it. All this is at 0 K, for perfectly ordered crystals, without zero-point energy, spin–orbit coupling, a Hubbard U or long-range dispersion forces.", "caveats": ["Holding 4f in the core can leave false steps in formation energy against La and Lu, which keep it in the valence. We haven't measured them in PBEsol. A frozen 4f shell overstates the lanthanides' contraction. In our r²SCAN tests against measured cells, insulators' volumes were typically 2% too large with Pr or Nd and 1 to 2% too small with Dy to Tm, against 0.5% too large with Y, La or Lu.", "Our PAW files hold the 4f electrons of Dy in the core, as those of a trivalent ion, so its 4f moments and levels are left out unless a method treats that shell by name."]}, "notes": ["Dy is calculated as trivalent, with its 4f electrons held in the core, so their moment and levels are left out. Its PAW file is pslibrary's, regenerated by Quantum ESPRESSO 7.5's atomic code with an added f projector that was set by agreement with VASP.", "Holding 4f in the core can leave false steps in formation energy against La and Lu, which keep it in the valence. We haven't measured them in PBEsol. A frozen 4f shell overstates the lanthanides' contraction. In our r²SCAN tests against measured cells, insulators' volumes were typically 2% too large with Pr or Nd and 1 to 2% too small with Dy to Tm, against 0.5% too large with Y, La or Lu."], "values": {"volume_Å3_per_atom": 10.93, "density_g_per_cm3": 8.09, "formation_energy_eV_per_atom": -2.502, "band_gap_eV": 0.34, "least_direct_gap_eV": 0.34, "magnetic_order_without_4f_moments": "antiferromagnetic", "net_spin_moment_without_4f_moments_μB_per_formula_unit": 0.0, "largest_atomic_spin_moment_without_4f_moments_μB": 3.43}, "structure": {"cell": {"a": 5.605, "b": 7.5, "c": 5.201}, "sites": [["Dy", "4c", 0.075, 0.25, 0.4783], ["Fe", "4a", 0, 0, 0], ["O", "4c", 0.4616, 0.25, 0.6123], ["O", "8d", 0.1934, 0.5569, 0.6914]], "relaxed_in": "PBEsol", "starting_structure": "a measured one from the Crystallography Open Database", "before_relaxation": {"space_group": "Pnma", "cell": {"a": 5.596, "b": 7.629, "c": 5.301}, "sites": [["Dy", "4c", 0.0666, 0.25, 0.4828], ["Fe", "4a", 0, 0, 0], ["O", "4c", 0.4626, 0.25, 0.6081], ["O", "8d", 0.1967, 0.5557, 0.6925]]}}, "measured": ["Measured at 293 K: a = 5.596 Å, b = 7.629 Å and c = 5.301 Å (Streltsov and Ishizawa, Acta Crystallographica B, 1999; COD 2003125). The relaxed volume is 3.4% smaller. In the measured cell, the relaxed fractional coordinates put every atom within 0.06 Å of its measured place."], "notes_on_the_results": {"notes": ["Relaxed DyFeO₃: space group Pnma, 20 atoms in the primitive cell, 10.93 Å³ per atom, 8.09 g/cm³", "Neighbours: Dy has 8 O at 2.22 to 2.64 Å [1 more O at 3.14 Å]. Fe has 6 O (4 at 1.98 and 2 at 2.03 Å) [FeO₆ octahedron]. O1 has 2 Fe at 1.98 Å (143° apart) and 2 Dy at 2.22 and 2.28 Å. O2 has 2 Fe at 1.98 and 2.03 Å (144° apart) and 3 Dy (1 at 2.27, 1 at 2.45 and 1 at 2.64 Å). The shortest Dy–Fe distance is 3.03 Å, Dy–Dy 3.67 Å and Fe–Fe 3.75 Å.", "Formation energy: −2.502 eV per atom, from hcp Dy (space group P6_3/mmc), hcp Fe (space group P6_3/mmc, antiferromagnetic in PBEsol, unlike the real metal; PBEsol puts this form 37 meV per atom lower than bcc Fe) and O₂ molecules.", "Magnetism: antiferromagnetic, with no net moment. Spins are opposed in all of the Fe–Fe pairs at 3.75 Å and in all at 3.82 Å. The spins form alternating (110) layers, 2.2 Å apart. The pairs that O bridges at over 140° are Fe–O–Fe at 3.75 Å (143°) and 3.82 Å (144°), all opposed. The moments within atomic spheres, whose radii are about 0.4 of each atom's shortest bond and so grow with it, are Fe ±3.43 μB. Dy's 4f moment is left out, since its 4f electrons are held in the core.", "This is the lowest state found from 31 collinear starts. On one structure close to the final one, rougher runs with fewer k-points give the states these energies in meV per Fe, by the share of Fe–Fe pairs that are opposed: this order (all at 3.75 Å and all at 3.82 Å), −160; none at 3.75 Å and all at 3.82 Å, −77; half at 3.75 Å and half at 3.82 Å, −31; all at 3.75 Å and none at 3.82 Å, −26; parallel, 0. With each relaxed and with the full k-points, this state lies 70 meV per Fe below parallel spins. The list leaves out further states, from −25 up. In the list, the states at −77, −31, −26 and 0 are metals.", "Band gap (PBEsol): 0.34 eV, direct, at the zone-boundary point k = (0, 0.5, 0.5). Here k is in the reciprocal axes of the conventional cell."]}, "run_times": {"this_calculation": ["Our DFT code, PBEsol single point, 22 runs (20 atoms): from 12 s (96 k-points, light settings) to 51 s (96 k-points, spin-polarised, light settings) on 4 vCPUs, summing to 13 min.", "Our DFT code, PBEsol single point, 21 runs (spin-polarised): from 12 s (40 atoms, 48 k-points, light settings) to 1.8 min (40 atoms, 240 k-points) on 16 vCPUs, summing to 10 min.", "Our DFT code, PBEsol relaxation, 11 runs (spin-polarised): from 39 s (20 atoms, 96 k-points, 7 steps) to 28 min (80 atoms, 48 k-points, 10 steps) on 16 vCPUs, summing to 78 min.", "Our DFT code, PBEsol relaxation (20 atoms, 200 k-points, spin-polarised, 7 steps): 9.7 min on 32 vCPUs (AMD EPYC).", "Our DFT code, PBEsol relaxation, with its SCF unconverged (20 atoms, 200 k-points, spin-polarised): 2.0 min on 16 vCPUs (Intel Xeon).", "Our DFT code, PBEsol single point with band energies, 2 runs (20 atoms, 200 k-points, spin-polarised): 34 s (bands at 40 k-points) and 58 s (bands at 181 k-points) on 16 vCPUs.", "Together these used 30 vCPU-hours."]}}